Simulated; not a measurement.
{"title": "On LaF₃(0001), one La atom takes 1 Cl in exchange for the surface's halide", "sort": "ligand exchange", "process": "A model of a step in thermal atomic layer etching. Materials and reagents are varied systematically, so this pair needn't be a known or workable etch.", "surface": "LaF₃(0001). The reacting atom is one of the top La atoms, chosen for its low coordination. It starts with 9 F as neighbours, of which no F is terminal.", "notation": "Each energy is that of its equation's right side less the left, so it's negative where energy is released. What isn't in square brackets is a gas.", "series": [{"series": "On fluorides and fluorinated surfaces, a metal atom takes 1 Cl in exchange for the surface's halide", "what_changes": "the surface", "here": "LaF₃(0001)"}, {"series": "On LaF₃(0001), one La atom takes 1 of an anionic ligand in exchange for the surface's halide", "what_changes": "the ligand", "here": "Cl"}, {"series": "On LaF₃(0001), one La atom takes one Cl after another", "what_changes": "their number", "here": 1}], "method": {"slab": "The slab was cut from the crystal, at r²SCAN+rVV10's lattice, as a stoichiometric and nonpolar one whose ending the learned potential PET-MAD chose. Both its sides were relaxed in r²SCAN+rVV10 before its lowest atoms were held. For this record DFT relaxed all but the 24 held atoms of the slab's 108 (La₂₇F₈₁), in a periodic cell of 12.39 by 12.39 Å at 60° (1.33 nm²) that is 30 Å high.", "dft": "Plane-wave PAW DFT in our DFT code, with a cutoff of 570 eV (around which the plane waves fade out), the Γ point alone, Gaussian smearing of 0.02 eV and a dipole correction. Each gas is one molecule in a box, at the same cutoff. Structures were converged on r²SCAN+rVV10's own forces, to 0.03 eV/Å unless a doubt says otherwise, by our optimiser, in which a learned potential only chooses the next point. Each energy is then a single point with a search for lower electronic states, magnetic ones included. The values in HSE06-D3(BJ), rev-vdW-DF2, RPBE and ωB97M-V are such single points on r²SCAN+rVV10's structures, and not those methods' own minima or saddles. RPBE has no dispersion term, so can put a state that dispersion binds, as it does a large adsorbed molecule, far too high.", "search": "Each changed surface was searched with the potential PET-MAD-S 1.6, learned from r²SCAN without spin, with D3(BJ) added, in 144 to 480 relaxations from random starts, short hot dynamics, ligands placed anew and hops of anions. Only forms in which every ligand is whole and bonded to the reacting atom, and no other metal atom has moved by over 1.6 Å, were counted. Those counts include a deeper search, from new starts and with more moves of anions, for the surface without its La atom and 3 F. The vacancy was also searched without the limit on moves, which gained 0.1 eV at most. Molecules' shapes and spins were searched with the learned potential OrbMol-v2. DFT relaxed the lowest one or few of each, and its own lowest is given. A lower form may exist.", "crystal": "The bulk crystal is LaF₃ in the space group P-3c1, relaxed in r²SCAN+rVV10, with a 4×4×3 mesh of k-points."}, "known_errors": ["This sort missed our check against the temperatures at which chlorosilanes and TiCl₄ begin to etch fluoride powders, which tests only an order. Over 17 cases, the energy of an atom's whole removal from one flat face in r²SCAN+rVV10 put 28 of 38 like pairs (74%) in the measured order, where the mark was 75% and chance gives 50%. Those cases rest on seven slabs, and no other ligand or sort of surface was tested.", "A search with twice the effort and another seed led DFT to a form of one of the changed surfaces over 0.1 eV lower in 11 of 46 repeated cases (by up to 1.33 eV). Those repeats were made without any deeper search. On halides, slabs with 1.5 to 2.1 times the atoms changed 12 cases' energies by 0.076 eV on average (2.1% of their mean size), and by at most 0.22. VASP, on the same structures and where it found the same total moments, changed 26 cases' energies by 0.035 eV on average (1.3% of their mean size), and by at most 0.18. A finer k-mesh changed 24 cases' energies by 0.007 eV on average (0.2% of their mean size), and by at most 0.08.", "With two or more ligands on the atom, one search alone can miss a far lower form. ", "Molecules and crystals passed our check of the changes between like cases, against measured or tabulated enthalpies, which include the vibrations that these energies lack. r²SCAN+rVV10's mean errors, with their shares of the enthalpies' mean size, were 0.17 eV (5%) for 19 sublimations of halides, 0.10 eV (9%) for 13 gaseous dimers and adducts, 0.31 eV (33%) for 9 gas reactions that each exchange two to four F for Cl (half of it from InF₃ alone) and 0.33 eV (35%) for 4 reactions that form gaseous acetylacetonates. In the first two groups its values mostly lie above the enthalpies. On r²SCAN+rVV10's structures the four shares were 4, 8, 50 and 52% in HSE06-D3(BJ); 11, 10, 39 and 46% in rev-vdW-DF2; 43, 42, 41 and 53% in RPBE; 4, 5, 35 and 24% in ωB97M-V.", "Energies are electronic ones, extrapolated to no smearing, with no zero-point, thermal or entropy terms and no spin–orbit coupling. They hold for this slab and coverage, and the slab's size wasn't varied for this case.", "These are differences between minima. No barrier was calculated, nor any decomposition of the ligands, and each gas is the one written molecule, though some would condense or form larger ones."], "values": [{"quantity": "energy to take up the last ligand from its acid", "definition": "[the starting surface] + HCl → [the surface with 1 Cl on its La atom and 1 F fewer] + HF", "eV": {"r²SCAN+rVV10": -0.15, "HSE06-D3(BJ)": -0.3, "rev-vdW-DF2": -0.1, "RPBE": 0.07, "ωB97M-V": -0.22}, "agreement": "The 4 methods with dispersion agree on the sign, and span 0.20 eV, or 133% of r²SCAN+rVV10's value. RPBE, without dispersion, has the opposite sign to r²SCAN+rVV10."}, {"quantity": "energy for the atom to leave with its ligands", "definition": "[the surface with 1 Cl on its La atom and 1 F fewer] → [the surface without its La atom and 3 F] + LaF₂Cl", "eV": {"r²SCAN+rVV10": 6.46, "HSE06-D3(BJ)": 6.11, "rev-vdW-DF2": 5.49, "RPBE": 3.03, "ωB97M-V": 6.71}, "agreement": "The 4 methods with dispersion agree on the sign, and span 1.22 eV, or 19% of r²SCAN+rVV10's value. RPBE, without dispersion, has the same sign as r²SCAN+rVV10."}, {"quantity": "energy for the atom to leave as its plain halide", "definition": "[the starting surface] → [the surface without its La atom and 3 F] + LaF₃", "eV": {"r²SCAN+rVV10": 6.3, "HSE06-D3(BJ)": 5.88, "rev-vdW-DF2": 5.32, "RPBE": 3.04, "ωB97M-V": 6.5}, "agreement": "The 4 methods with dispersion agree on the sign, and span 1.18 eV, or 19% of r²SCAN+rVV10's value. RPBE, without dispersion, has the same sign as r²SCAN+rVV10."}, {"quantity": "energy of the whole removal from this site", "definition": "[the starting surface] + HCl → [the surface without its La atom and 3 F] + LaF₂Cl + HF", "eV": {"r²SCAN+rVV10": 6.3, "HSE06-D3(BJ)": 5.81, "rev-vdW-DF2": 5.39, "RPBE": 3.1, "ωB97M-V": 6.49}, "agreement": "The 4 methods with dispersion agree on the sign, and span 1.10 eV, or 17% of r²SCAN+rVV10's value. RPBE, without dispersion, has the same sign as r²SCAN+rVV10."}, {"quantity": "energy of the whole removal from the bulk crystal", "definition": "[one La atom's share of the bulk crystal] + HCl → LaF₂Cl + HF", "eV": {"r²SCAN+rVV10": 4.57, "HSE06-D3(BJ)": 4.34, "rev-vdW-DF2": 4.0, "RPBE": 2.44, "ωB97M-V": 4.72}, "agreement": "The 4 methods with dispersion agree on the sign, and span 0.72 eV, or 16% of r²SCAN+rVV10's value. RPBE, without dispersion, has the same sign as r²SCAN+rVV10."}, {"quantity": "energy to take up the last ligand from another reagent", "definition": "[the starting surface] + SiCl₄ → [the surface with 1 Cl on its La atom and 1 F fewer] + SiFCl₃", "eV": {"r²SCAN+rVV10": -0.7, "HSE06-D3(BJ)": -0.73, "rev-vdW-DF2": -0.58, "RPBE": -0.39, "ωB97M-V": -0.74}, "agreement": "The 4 methods with dispersion agree on the sign, and span 0.16 eV, or 23% of r²SCAN+rVV10's value. RPBE, without dispersion, has the same sign as r²SCAN+rVV10."}, {"quantity": "energy of the whole removal from this site by that reagent", "definition": "[the starting surface] + SiCl₄ → [the surface without its La atom and 3 F] + LaF₂Cl + SiFCl₃", "eV": {"r²SCAN+rVV10": 5.76, "HSE06-D3(BJ)": 5.38, "rev-vdW-DF2": 4.91, "RPBE": 2.64, "ωB97M-V": 5.97}, "agreement": "The 4 methods with dispersion agree on the sign, and span 1.06 eV, or 18% of r²SCAN+rVV10's value. RPBE, without dispersion, has the same sign as r²SCAN+rVV10."}], "states": {"about": "All of these are r²SCAN+rVV10's, unless a key names another method. An atom's number is its place in the cell, and a bonded neighbour is any atom within about 1.3 times the sum of the covalent radii. A slab's gap and edges are those of the whole thin slab at its k-points, surface states and underside included, so they aren't the material's own. Where a molecule has no bound empty level, its LUMO is a state of its box. The dipole is the whole cell's, and is positive where its positive end is on top. Numbers differ from state to state. Positions are those of the reacting atom, its ligands and their bonded neighbours, or of the atoms around a vacancy, with the vacuum along +z.", "each": [{"state": "the starting surface", "formula": "La₂₇F₈₁", "bonded_neighbours_Å": {"La27": "9 F at 2.37 to 2.97"}, "bonds_that_tie_it_to_the_surface_Å": {"La27": [2.37, 2.41, 2.42, 2.43, 2.48, 2.49, 2.51, 2.59, 2.97]}, "bader_charges_e": {"La27": 2.39}, "gap_eV": {"r²SCAN+rVV10": 6.93, "HSE06-D3(BJ)": 9.03}, "band_edges_from_the_vacuum_eV": {"r²SCAN+rVV10": {"highest_filled": -8.97, "lowest_empty": -2.04}, "HSE06-D3(BJ)": {"highest_filled": -10.04, "lowest_empty": -1.01}}, "dipole_e_Å": 0.01, "positions_Å": "La27 4.07 2.27 14.47; F65 6.55 1.16 13.26; F75 4.26 2.13 12.07; F83 3.93 4.47 13.26; F84 1.91 1.52 13.26; F85 4.13 0.00 13.67; F86 2.06 3.58 15.10; F87 6.19 3.58 14.66; F98 5.65 0.96 15.67; F99 2.54 0.83 15.67"}, {"state": "the surface with 1 Cl on its La atom and 1 F fewer", "formula": "La₂₇ClF₈₀", "other_starts_relaxed_by_dft_lie_higher_by_eV": [0.0, 0.0], "bonded_neighbours_Å": {"La27": "8 F at 2.42 to 2.82, Cl108 2.92"}, "bonds_that_tie_it_to_the_surface_Å": {"La27": [2.42, 2.43, 2.44, 2.44, 2.44, 2.49, 2.58, 2.82]}, "ligands'_bonds_to_metal_atoms_Å": ["Cl: Cl108–La7 3.07, Cl108–La19 3.11, Cl108–La27 2.92"], "rise_from_its_starting_place_Å": 0.01, "bader_charges_e": {"La27": 2.37, "Cl108": -0.75}, "gap_eV": {"r²SCAN+rVV10": 5.93, "HSE06-D3(BJ)": 7.7}, "band_edges_from_the_vacuum_eV": {"r²SCAN+rVV10": {"highest_filled": -8.21, "lowest_empty": -2.28}, "HSE06-D3(BJ)": {"highest_filled": -8.86, "lowest_empty": -1.16}}, "dipole_e_Å": -0.13, "positions_Å": "La7 6.16 -1.17 14.46; La19 8.31 2.31 14.51; La27 3.98 2.43 14.48; F74 4.29 2.11 12.09; F82 3.69 4.43 13.16; F83 1.89 1.53 13.27; F84 4.21 0.09 13.82; F85 1.94 3.61 15.13; F86 6.17 3.58 14.16; F96 4.28 5.03 15.54; F98 2.52 0.90 15.70; Cl108 5.98 1.29 16.28"}, {"state": "HCl", "formula": "HCl", "bonded_neighbours_Å": {"H1": "Cl2 1.28"}, "bader_charges_e": {"H1": 0.29, "Cl2": -0.29}}, {"state": "HF", "formula": "HF", "bonded_neighbours_Å": {"H1": "F2 0.92"}, "bader_charges_e": {"H1": 0.72, "F2": -0.72}}, {"state": "the surface without its La atom and 3 F", "formula": "La₂₆F₇₈", "other_starts_relaxed_by_dft_lie_higher_by_eV": [0.05, 0.15], "bonded_neighbours_Å": {"F82": "La15 2.37, La26 2.47, La14 2.67", "F73": "La25 2.37, La26 2.58, La24 2.66", "F81": "La5 2.45, La24 2.46, La22 2.61", "F94": "La7 2.43, La19 2.55, La25 2.61", "F84": "La19 2.33, La22 2.37", "F83": "La7 2.31, La14 2.42", "F95": "La14 2.32, La15 2.37", "La15": "8 F at 2.37 to 2.96"}, "gap_eV": {"r²SCAN+rVV10": 6.39, "HSE06-D3(BJ)": 8.53}, "dipole_e_Å": 0.2, "positions_Å": "La15 0.14 2.26 14.46; F73 4.30 2.24 11.92; F81 4.04 4.77 13.41; F82 2.01 1.29 13.35; F83 4.10 -0.75 15.29; F84 -5.83 3.83 15.07; F94 6.53 1.07 13.49; F95 1.17 0.60 15.81"}, {"state": "LaF₂Cl", "formula": "LaClF₂", "bonded_neighbours_Å": {"La1": "F2 2.09, F3 2.09, Cl4 2.62"}, "bader_charges_e": {"La1": 2.19, "F2": -0.73, "F3": -0.73, "Cl4": -0.73}, "homo_lumo_gap_eV": {"r²SCAN+rVV10": 5.24, "HSE06-D3(BJ)": 5.68}, "positions_Å": "La1 7.59 8.55 8.81; F2 8.34 9.54 10.49; F3 7.50 6.48 9.05; Cl4 8.53 9.38 6.51"}, {"state": "LaF₃", "formula": "LaF₃", "bonded_neighbours_Å": {"La1": "F2 2.10, F3 2.10, F4 2.10"}, "bader_charges_e": {"La1": 2.24, "F4": -0.75}}, {"state": "SiCl₄", "formula": "SiCl₄", "bonded_neighbours_Å": {"Si1": "Cl3 2.02, Cl2 2.02, Cl5 2.02, Cl4 2.02"}, "bader_charges_e": {"Si1": 3.03, "Cl5": -0.76}}, {"state": "SiFCl₃", "formula": "SiCl₃F", "bonded_neighbours_Å": {"Si1": "F2 1.57, Cl3 2.01, Cl4 2.01, Cl5 2.01"}, "bader_charges_e": {"Si1": 3.14, "F2": -0.86, "Cl5": -0.76}}]}, "run_times": ["r²SCAN+rVV10 relaxation in our DFT code, with the learned potential PET-MAD choosing the steps, 10 runs (104 to 108 atoms): 36 to 113 s each on 16 vCPUs (AMD EPYC).", "r²SCAN+rVV10 single point in our DFT code, with a search for lower electronic states, 10 runs (104 to 108 atoms): 54 to 112 s each on 16 vCPUs (AMD EPYC).", "search for low forms with the learned potential PET-MAD and D3(BJ), 5 runs (104 to 108 atoms): 1,321 to 3,701 s each on 16 vCPUs (AMD EPYC, Intel Xeon).", "search for low forms with the learned potential PET-MAD and D3(BJ) (108 atoms): 1,878 s on 32 vCPUs (AMD EPYC).", "rev-vdW-DF2 single point in our DFT code, with a search for lower electronic states, 4 runs (104 to 108 atoms): 42 to 99 s each on 16 vCPUs (AMD EPYC).", "RPBE single point in our DFT code, with a search for lower electronic states, 4 runs (104 to 108 atoms): 34 to 88 s each on 16 vCPUs (AMD EPYC).", "HSE06-D3(BJ) single point in our DFT code, with a search for lower electronic states, 2 runs (104 to 108 atoms): 15 to 16 s each on one H100.", "ωB97M-V single point in our DFT code, with a search for lower electronic states, 4 runs (104 to 108 atoms): 33 to 39 s each on one H200.", "HSE06-D3(BJ) single point in our DFT code, with a search for lower electronic states, 2 runs (104 to 108 atoms): 16 to 19 s each on one H200.", "search for a molecule's low forms with the learned potential OrbMol-v2, 6 runs (2 to 5 atoms): 9 to 18 s each on 8 vCPUs (AMD EPYC).", "r²SCAN+rVV10 relaxation of a molecule in our DFT code, with the learned potential OrbMol-v2 choosing the steps, 6 runs (2 to 5 atoms): 12 to 34 s each on 16 vCPUs (AMD EPYC).", "r²SCAN+rVV10 single point of a molecule in our DFT code, with a search for lower electronic states, 6 runs (2 to 5 atoms): 30 to 79 s each on 8 vCPUs (AMD EPYC).", "rev-vdW-DF2 single point of a molecule in our DFT code, with a search for lower electronic states, 6 runs (2 to 5 atoms): 18 to 44 s each on 8 vCPUs (AMD EPYC).", "RPBE single point of a molecule in our DFT code, with a search for lower electronic states, 6 runs (2 to 5 atoms): 9 to 22 s each on 8 vCPUs (AMD EPYC).", "HSE06-D3(BJ) single point of a molecule in our DFT code, with a search for lower electronic states, 6 runs (2 to 5 atoms): 17 to 59 s each on 8 vCPUs (AMD EPYC).", "ωB97M-V single point of a molecule in our DFT code, with a search for lower electronic states, 6 runs (2 to 5 atoms): 60 to 163 s each on 8 vCPUs (AMD EPYC).", "r²SCAN+rVV10 single point of the bulk crystal in our DFT code, with a search for lower electronic states (24 atoms): 11 s on 16 vCPUs (AMD EPYC).", "rev-vdW-DF2 single point of the bulk crystal in our DFT code, with a search for lower electronic states (24 atoms): 9 s on 16 vCPUs (AMD EPYC).", "RPBE single point of the bulk crystal in our DFT code, with a search for lower electronic states (24 atoms): 9 s on 16 vCPUs (AMD EPYC).", "HSE06-D3(BJ) single point of the bulk crystal in our DFT code, with a search for lower electronic states (24 atoms): 364 s on 16 vCPUs (AMD EPYC).", "ωB97M-V single point of the bulk crystal in our DFT code, with a search for lower electronic states (24 atoms): 36 s on one H200."]}